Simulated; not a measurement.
{"formula": "Ba4PtTi2O10", "space_group": "Cmce", "property": "point defect", "of": {"defect": "Tm on Pt's site"}, "method": {"name": "r²SCAN supercell at one k-point, searched from several starting structures in PBEsol, corrected for its size, and set against HSE06's band edges, with the 4f electrons of Tm held in the core, as many as Tm³⁺ has", "program": "VASP 6.6.1, with our DFT code for the band edges and the permittivity, and pydefect 0.10.1 for the correction", "known_error": "This sort of defect wasn't checked systematically, but donors' levels deeper than 0.1 eV were 0.4 eV from measured ones on average, and anion vacancies' 0.6 eV; any level at which the 4f shell of Tm gains or loses an electron is missing, and so is any charge that needs one; formation energies were 0.5 eV off for Schottky and Frenkel pairs, nearly all in halides, and a like calculation of neutral oxygen vacancies was 0.8 eV off."}, "notes": ["Charges from +1 to −1 were calculated, in a supercell of 102 atoms whose images lie 11.0 Å apart. There, at one mean-value k-point, away from Γ, VASP relaxed nine defect structures with PBEsol, and then, with r²SCAN, the best at each charge that the defect held. A relaxation stops, often at its first step in the second functional, once it is predicted to gain under 4 meV more in the first or 8 meV in the second, and that gain is counted. One that runs out of steps may have up to 50 meV left. The size correction (after Kumagai and Oba) uses a static permittivity of 17 to 35 by axis.", "The 4f electrons of Tm are held in the core, so any band edge, level or trapping that they would bring is left out.", "Only the nearest neighbours are listed, so longer bonds may be left out. In such a compound of Pt and Ti, HSE06's gap may be too wide as well as too narrow, and the levels' depths err with it. The edges' error also passes into the formation energies of charged states, and of those with a shallow or localised carrier.", "The remaining notes are on the crystal's structure and ground state.", "In our tests on compounds of Rh, Ir, Pd, Pt or Au with oxygen or a halogen, the gap in r²SCAN was typically 30 to 50% narrower than HSE06's, which may itself be too wide.", "With spin–orbit coupling a gap in r²SCAN is usually too narrow, so it needn't be nearer the real one than the gap without."], "caution": "Some of these results are doubtful; see the notes after them.", "structure": {"cell": {"a": 5.786, "b": 13.403, "c": 13.134}, "sites": [["Ba", "8f", 0, 0.0306, 0.3593], ["Ba", "8f", 0, 0.2346, 0.1049], ["Pt", "4a", 0, 0, 0], ["Ti", "8f", 0, 0.1368, 0.8444], ["O", "8e", 0.25, 0.3767, 0.25], ["O", "8f", 0, 0.0352, 0.151], ["O", "8f", 0, 0.2302, 0.351], ["O", "16g", 0.2251, 0.1095, 0.9615]], "relaxed_in": "r²SCAN", "starting_structure": "a calculated one from the Materials Project"}, "values": {"host_band_gap_eV": 3.71, "stable_charges": [-1], "further_charges_may_be_stable": true, "transition_levels": [], "formation_energy_with_fermi_level_at_valence_band_top_eV": {"-1": 2.9}, "formation_energy_with_fermi_level_in_mid_gap_eV": 1.05, "growth_for_these_energies": {"favours_the_defect": "most", "chemical_potentials_from_elements_at_0_K_eV": {"Tm": -8.39, "Pt": -1.01}, "in_equilibrium_with": ["O₂ gas at 1000 K and 1 bar", "solid Ba₂TiO₄ from the Materials Project", "solid Tm₂O₃ from the Materials Project"]}}, "ground_state": {"method": "r²SCAN", "program": "our DFT code", "energy_above_hull_meV_per_atom": 0, "magnetic_order": "none"}, "notes_on_the_results": {"notes": ["Aligned by the mean electrostatic potential, HSE06's valence-band top lies 0.85 eV below r²SCAN's, and its conduction-band bottom 0.46 eV above r²SCAN's, whose gap is 2.40 eV with the supercell's settings. These values leave out spin–orbit coupling, which narrows the ground state's gap by 0.11 eV. Unless it is said below, a deep level stays put while those edges move, so its depth changes by that edge's shift.", "It isn't known whether the defect can turn positive.", "At a charge of −1, it has 6 O at 2.18 Å, where Pt had 6 O at 2.03 Å. At a charge of 0 the defect has the localised hole. 71% of its orbital is on one O. The O's bond to Tm, of 2.17 Å, lengthens by 0.15 Å, its bond to Ti, of 2.53 Å, lengthens by 0.18 Å, and its 4 bonds to Ba, of 2.64 to 2.92 Å, lengthen by between 0.01 and 0.08 Å.", "At a charge of +1 it or the atoms near it can rearrange, but the best such structure that was found misses being stable by 0.01 eV where it comes nearest: it has 6 O at 2.08 to 2.27 Å, where Pt had 6 O at 2.03 Å, and 2 O atoms have moved 0.8 Å off their sites, and two O have formed a bond of 1.53 Å.", "The following capture's numbers are only for information, and aren't settled, since the energy of one of its two charges isn't. At a charge of 0 the defect can capture an electron from the conduction-band bottom, which frees 3.47 eV. The atoms then move, by 3.1 amu^½ Å in mass-weighted distance, and give 0.82 eV to phonons, so the emission peaks at 2.66 eV. Of that relaxation, 0.27 eV is the correction for the cell's size, mostly for the ions' polarisation beyond it. The motion and its forces are only those within the cell. By the forces that set off that motion, the phonons' mean energy is 50 meV, and so the Huang–Rhys factor is 16. That makes the band 0.48 eV wide at half its height in the cold, and 0.55 eV at 300 K. The two states' parabolas cross 2.2 eV up, which is the classical barrier to capture without light. Any error in HSE06's gap passes into these energies.", "A hole traps itself beside it by 0.23 eV, and in the perfect crystal by 0.55 eV, so the defect hardly binds it, and the energy and levels at a charge of 0 aren't counted.", "These numbers aren't settled, and are only for information. With the Fermi level at the valence-band top, the formation energy came out at 2.68 eV at a charge of +1 and 2.67 eV at 0. A localised carrier's energy is from an orbital of the distorted cell without it, and moves with its band edge from r²SCAN to HSE06. Counted from the valence-band top, the runs put the level (0/−1) at 0.23 eV.", "O₂ is taken as no richer than at 1000 K and 1 bar, and all else is at 0 K. With the Fermi level less than 0.80 eV below the conduction-band bottom its energy is below zero, so it would form until it had pushed the Fermi level back.", "The remaining notes are on the crystal's structure and ground state.", "The ground state's band edges weren't searched for again with spin–orbit coupling, so its gap with that may be too wide."]}, "run_times": {"this_property": ["Our DFT code, HSE06 single point with band energies (34 atoms, 24 k-points, bands at 1 k-point): 3.3 min on 32 vCPUs (AMD EPYC).", "Our DFT code, r²SCAN single point with band energies (34 atoms, 75 k-points, bands at 4 k-points): 15 s on 16 vCPUs (AMD EPYC).", "Our DFT code, r²SCAN DFPT Γ-point phonons, permittivity and Born charges with their ground state (34 atoms, 30 k-points, further k-points of its own for the field's response): 3.3 min on 16 vCPUs (AMD EPYC).", "pydefect, finite-size charge corrections, 14 runs: 2 to 5 s each on 4 vCPUs (AMD EPYC), summing to 47 s.", "Its runs, timed or not, include those on the perfect crystal, and any on an element, but not those behind its hull of competing phases."]}}